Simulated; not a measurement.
{"formula": "KY3F10", "space_group": "Fm-3m", "property": "phonon spectrum", "method": {"name": "harmonic phonons by finite displacements in r²SCAN", "program": "The DFT code for the forces and phonopy 4.13 for the interpolation, with our own scripts for the force constants and sums", "known_error": "In our tests of r²SCAN on insulators without moments, the highest optical frequency at Γ, without any longitudinal shift, was typically 1.3% from the measured one (91 crystals) and the entropy at 298 K 1.2% (62), with nine in ten within about 6 and 4%, but one soft polar mode was 30% too low."}, "notes": ["The force constants are from frozen waves at 3 distinct wavevectors, on a superlattice that is at least 16 Å across.", "The LO–TO splitting is from Born charges and ε∞ found by perturbation theory with r²SCAN.", "The optical frequencies at Γ are without the shift of the longitudinal modes.", "The sums over the modes are given whether or not the crystal survives to each temperature, and leave out anharmonicity and thermal expansion.", "An instability between the calculated wavevectors could be missed, as could a weak one to a uniform strain.", "The Debye temperature is that of a Debye spectrum with the same mean frequency, and can lie far from the usual one, which rests on the sound waves.", "The dispersion's lines are in the reciprocal axes of the conventional cell, and run from Γ up to the wave that doubles the primitive cell. A point with * is interpolated, which is least sure for the lowest branches, and can make a real mode imaginary. At ζ = 0 the longitudinal modes have their shift for that direction.", "The remaining notes are on the crystal's structure and ground state.", "The gap of a halide in r²SCAN is typically 25 to 35% too narrow, by our tests."], "structure": {"cell": {"a": 11.54}, "sites": [["K", "8c", 0.25, 0.25, 0.25], ["Y", "24e", 0.2599, 0, 0], ["F", "32f", 0.3879, 0.3879, 0.3879], ["F", "48h", 0, 0.1659, 0.1659]], "relaxed_in": "r²SCAN", "starting_structure": "a measured one from the Crystallography Open Database"}, "values": {"has_imaginary_modes": false, "highest_frequency_cm-1": 556, "optical_frequencies_at_gamma_cm-1": [68, 68, 68, 87, 87, 87, 90, 90, 90, 113, 113, 113, 138, 138, 141, 141, 151, 151, 151, 163, 166, 166, 166, 172, 172, 172, 182, 182, 182, 204, 204, 204, 228, 228, 236, 236, 236, 253, 253, 253, 253, 253, 258, 258, 258, 273, 274, 274, 274, 296, 296, 296, 308, 314, 324, 324, 324, 345, 345, 345, 346, 348, 348, 348, 361, 361, 361, 364, 374, 374, 401, 401, 401, 407, 407, 407, 494, 494, 494, 500, 500], "highest_longitudinal_frequency_at_gamma_cm-1": 556, "frequencies_at_zone_boundary_cm-1": {"X": [61, 73, 73, 79, 79, 88, 95, 95, 101, 102, 102, 110, 110, 131, 135, 136, 137, 141, 141, 146, 149, 149, 151, 163, 167, 167, 169, 176, 178, 185, 195, 200, 211, 211, 211, 233, 237, 237, 241, 241, 242, 247, 253, 256, 256, 259, 262, 262, 270, 270, 273, 273, 274, 281, 294, 302, 302, 304, 330, 332, 337, 337, 340, 340, 343, 344, 354, 359, 359, 365, 366, 378, 390, 397, 397, 407, 411, 411, 433, 504, 504, 505, 528, 548], "L": [63, 63, 69, 69, 83, 83, 91, 94, 94, 97, 97, 99, 125, 125, 131, 133, 144, 144, 144, 144, 146, 146, 160, 164, 167, 167, 171, 180, 180, 185, 185, 193, 202, 202, 207, 225, 225, 235, 235, 240, 240, 242, 259, 261, 263, 263, 264, 264, 271, 277, 281, 281, 284, 297, 298, 298, 305, 305, 320, 332, 332, 342, 342, 343, 345, 347, 354, 365, 365, 366, 366, 378, 387, 396, 396, 410, 410, 412, 432, 496, 496, 513, 513, 554]}, "dispersion_cm-1": {"(ζ, 0, 0)": {"ζ = 0": [0, 0, 0, 68, 68, 68, 87, 87, 87, 91, 91, 102, 113, 113, 113, 138, 138, 141, 141, 151, 151, 151, 163, 166, 166, 166, 172, 172, 182, 182, 182, 190, 204, 204, 204, 228, 228, 236, 236, 253, 253, 253, 253, 253, 257, 258, 258, 258, 273, 274, 274, 274, 296, 296, 308, 314, 322, 324, 324, 324, 345, 345, 346, 348, 348, 348, 361, 361, 361, 364, 374, 374, 401, 401, 401, 407, 407, 407, 418, 494, 494, 500, 500, 556], "ζ = 1/2*": [46, 46, 64, 81, 81, 82, 87, 87, 88, 96, 96, 104, 110, 110, 121, 137, 140, 141, 152, 152, 156, 156, 158, 158, 161, 173, 173, 174, 180, 181, 187, 187, 188, 215, 221, 221, 238, 238, 238, 240, 244, 249, 256, 256, 259, 261, 262, 262, 269, 271, 271, 283, 285, 285, 299, 300, 317, 317, 324, 339, 340, 340, 343, 345, 347, 347, 358, 358, 360, 362, 368, 373, 396, 398, 398, 407, 410, 410, 428, 499, 499, 502, 512, 554], "ζ = 1": [61, 73, 73, 79, 79, 88, 95, 95, 101, 102, 102, 110, 110, 131, 135, 136, 137, 141, 141, 146, 149, 149, 151, 163, 167, 167, 169, 176, 178, 185, 195, 200, 211, 211, 211, 233, 237, 237, 241, 241, 242, 247, 253, 256, 256, 259, 262, 262, 270, 270, 273, 273, 274, 281, 294, 302, 302, 304, 330, 332, 337, 337, 340, 340, 343, 344, 354, 359, 359, 365, 366, 378, 390, 397, 397, 407, 411, 411, 433, 504, 504, 505, 528, 548]}, "(ζ, ζ, 0)": {"ζ = 0": [0, 0, 0, 68, 68, 68, 87, 87, 87, 91, 91, 102, 113, 113, 113, 138, 138, 141, 141, 151, 151, 151, 163, 166, 166, 166, 172, 172, 182, 182, 182, 190, 204, 204, 204, 228, 228, 236, 236, 253, 253, 253, 253, 253, 257, 258, 258, 258, 273, 274, 274, 274, 296, 296, 308, 314, 322, 324, 324, 324, 345, 345, 346, 348, 348, 348, 361, 361, 361, 364, 374, 374, 401, 401, 401, 407, 407, 407, 418, 494, 494, 500, 500, 556], "ζ = 1/2*": [60, 63, 78, 80, 81, 86, 89, 91, 94, 96, 99, 109, 109, 111, 128, 138, 138, 143, 147, 149, 152, 155, 156, 159, 161, 169, 175, 179, 184, 184, 186, 191, 198, 204, 208, 227, 231, 237, 239, 240, 240, 248, 256, 262, 262, 264, 265, 267, 268, 270, 275, 282, 284, 291, 291, 294, 309, 309, 327, 332, 336, 342, 343, 343, 344, 345, 358, 359, 362, 368, 370, 376, 391, 392, 394, 409, 410, 411, 430, 496, 508, 508, 513, 552], "ζ = 1": [61, 73, 73, 79, 79, 88, 95, 95, 101, 102, 102, 110, 110, 131, 135, 136, 137, 141, 141, 146, 149, 149, 151, 163, 167, 167, 169, 176, 178, 185, 195, 200, 211, 211, 211, 233, 237, 237, 241, 241, 242, 247, 253, 256, 256, 259, 262, 262, 270, 270, 273, 273, 274, 281, 294, 302, 302, 304, 330, 332, 337, 337, 340, 340, 343, 344, 354, 359, 359, 365, 366, 378, 390, 397, 397, 407, 411, 411, 433, 504, 504, 505, 528, 548]}, "(ζ, ζ, ζ)": {"ζ = 0": [0, 0, 0, 68, 68, 68, 87, 87, 87, 91, 91, 102, 113, 113, 113, 138, 138, 141, 141, 151, 151, 151, 163, 166, 166, 166, 172, 172, 182, 182, 182, 190, 204, 204, 204, 228, 228, 236, 236, 253, 253, 253, 253, 253, 257, 258, 258, 258, 273, 274, 274, 274, 296, 296, 308, 314, 322, 324, 324, 324, 345, 345, 346, 348, 348, 348, 361, 361, 361, 364, 374, 374, 401, 401, 401, 407, 407, 407, 418, 494, 494, 500, 500, 556], "ζ = 1/4*": [39, 39, 72, 73, 73, 76, 85, 85, 92, 92, 93, 105, 108, 117, 117, 140, 140, 145, 145, 151, 155, 155, 155, 163, 163, 168, 174, 174, 177, 180, 180, 197, 199, 202, 202, 231, 231, 237, 237, 244, 244, 253, 258, 260, 260, 260, 261, 261, 267, 278, 278, 278, 290, 290, 296, 302, 319, 319, 322, 337, 338, 338, 345, 347, 348, 348, 357, 358, 358, 370, 373, 373, 395, 399, 399, 408, 408, 410, 425, 494, 494, 507, 507, 555], "ζ = 1/2": [63, 63, 69, 69, 83, 83, 91, 94, 94, 97, 97, 99, 125, 125, 131, 133, 144, 144, 144, 144, 146, 146, 160, 164, 167, 167, 171, 180, 180, 185, 185, 193, 202, 202, 207, 225, 225, 235, 235, 240, 240, 242, 259, 261, 263, 263, 264, 264, 271, 277, 281, 281, 284, 297, 298, 298, 305, 305, 320, 332, 332, 342, 342, 343, 345, 347, 354, 365, 365, 366, 366, 378, 387, 396, 396, 410, 410, 412, 432, 496, 496, 513, 513, 554]}}, "density_of_states": {"bin_width_cm-1": 40, "percent_of_modes": [0, 4, 12, 12, 11, 9, 14, 7, 11, 9, 5, 0, 5, 1]}, "mean_frequency_cm-1": 252, "mean_frequency_by_element_cm-1": {"K": 99, "Y": 207, "F": 281}, "debye_temperature_of_the_mean_frequency_K": 484, "widest_gap_cm-1": 60, "branch_groups": [{"branches": 72, "range_cm-1": [0, 380], "kinetic_energy_percent": {"F": 68, "Y": 24}}, {"branches": 7, "range_cm-1": [387, 433], "kinetic_energy_percent": {"F": 90}}, {"branches": 4, "range_cm-1": [493, 528], "kinetic_energy_percent": {"F": 94}}, {"branches": 1, "range_cm-1": [547, 556], "kinetic_energy_percent": {"F": 86, "Y": 14}}], "zero_point_energy_meV_per_atom": 46.9, "vibrational_free_energy_meV_per_atom": {"50 K": 47, "100 K": 45, "200 K": 32, "298 K": 10, "600 K": -96, "1000 K": -295}, "vibrational_entropy_J_per_K_mol_atoms": {"50 K": 1.7, "100 K": 6.7, "200 K": 17.0, "298 K": 25.1, "600 K": 41.3, "1000 K": 53.7}, "isochoric_heat_capacity_J_per_K_mol_atoms": {"50 K": 4.0, "100 K": 10.8, "200 K": 18.7, "298 K": 21.7, "600 K": 24.0, "1000 K": 24.6}, "isochoric_specific_heat_at_298_K_J_per_g_K": 0.612, "mean_on_site_force_constant_N_per_m": {"K": 27, "Y": 278, "F": 103}, "rms_displacement_along_one_axis_at_298_K_Å": {"K": 0.151, "Y": 0.07, "F": 0.106}, "rms_displacement_along_one_axis_at_0_K_Å": {"K": 0.068, "Y": 0.035, "F": 0.063}}, "ground_state": {"method": "r²SCAN", "program": "dft", "energy_above_hull_meV_per_atom": 0, "magnetic_order": "none"}, "notes_on_the_results": {"notes": ["The zone's boundary is listed only where a wave doubles the cell. The softest mode there has 53% of its kinetic energy on Y and 47% on F, and moves the atoms mostly across the wavevector. F moves furthest."]}, "run_times": {"this_property": ["r²SCAN single point (28 atoms, 32 k-points): 14 s on 4 vCPUs (AMD EPYC).", "r²SCAN single point, 26 runs: from 10 s (28 atoms, 32 k-points) to 22 s (56 atoms, 16 k-points) on 16 vCPUs (AMD EPYC), summing to 6.9 min.", "r²SCAN DFPT permittivity and Born charges with their ground state (28 atoms, 3×3×3 k-mesh, further k-points of its own for the field's response): 13 s on 16 vCPUs (AMD EPYC).", "phonopy, phonon spectrum and thermal properties from given force constants (28 atoms): 4 s on 4 vCPUs (AMD EPYC).", "phonopy, phonon density of states from given force constants (28 atoms): 3 s on 4 vCPUs (AMD EPYC).", "phonopy, phonon dispersion from given force constants (28 atoms): 2 s on 4 vCPUs (AMD EPYC).", "Together these used 1.9 vCPU-hours."]}}